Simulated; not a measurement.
{"formula": "Zn3TeS2", "space_group": "Cc", "property": "point defect", "of": {"defect": "interstitial S"}, "method": {"name": "r²SCAN supercell at one k-point, searched from several starting structures in PBEsol, corrected for its size, and set against HSE06's band edges", "program": "VASP 6.6.1, with our DFT code for the band edges and the permittivity, and pydefect 0.10.1 for the correction"}, "notes": ["Charges from +2 to −2 were calculated, in a supercell of 48 atoms whose images lie 10.5 Å apart. There, at one mean-value k-point, away from Γ, VASP relaxed 16 defect structures with PBEsol, and then, with r²SCAN, the best at each charge that the defect held. A relaxation stops, often at its first step in the second functional, once it is predicted to gain under 4 meV more in the first or 8 meV in the second, and that gain is counted. One that runs out of steps may have up to 50 meV left. The size correction (after Kumagai and Oba) uses a static permittivity of 9.6 to 9.7 by axis.", "Only its likeliest places were calculated, so a lower one may have been missed. Only the nearest neighbours are listed, so longer bonds may be left out. HSE06 often makes so wide a gap too narrow, by a few tenths of an eV or, in the widest, by over 2 eV, so levels may lie further from one edge or both than is given, and one just inside the true gap may be missed. The edges' error also passes into the formation energies of charged states, and of those with a shallow or localised carrier.", "The remaining notes are on the crystal's structure and ground state.", "The gap in r²SCAN is typically 20 to 30% too narrow, by our tests."], "caution": "Some of these results are doubtful; see the notes after them.", "structure": {"cell": {"a": 6.892, "b": 11.947, "c": 6.883, "beta": 109.35}, "sites": [["Zn", "4a", 0, 0.0813, 0], ["Zn", "4a", 0.0364, 0.2355, 0.5024], ["Zn", "4a", 0.0448, 0.3992, 0.0326], ["Te", "4a", 0.4021, 0.0859, 0.1348], ["S", "4a", 0.4005, 0.2568, 0.6369], ["S", "4a", 0.4021, 0.4171, 0.1359]], "relaxed_in": "r²SCAN", "starting_structure": "a calculated one from the Alexandria database"}, "values": {"host_band_gap_eV": 2.58, "stable_charges": null, "transition_levels": [{"charges": "+2/0", "above_valence_band_eV": null, "below_conduction_band_eV": null}, {"charges": "0/-2", "above_valence_band_eV": 2.09, "below_conduction_band_eV": 0.48}], "formation_energy_with_fermi_level_at_valence_band_top_eV": {"+2": 2.27, "0": 2.82, "-2": 7.01}, "formation_energy_with_fermi_level_in_mid_gap_eV": 2.82, "growth_for_these_energies": {"favours_the_defect": "most", "chemical_potentials_from_elements_at_0_K_eV": {"S": -0.83}, "in_equilibrium_with": ["the phases into which the crystal would decompose, in its place", "elemental Te", "solid ZnS from the Materials Project", "solid ZnTe from the Materials Project"]}, "opposite_growth": {"chemical_potentials_from_elements_at_0_K_eV": {"S": -1.96}, "in_equilibrium_with": ["the phases into which the crystal would decompose, in its place", "elemental Zn", "solid ZnS from the Materials Project"], "adds_to_formation_energy_eV": 1.14}}, "ground_state": {"method": "r²SCAN", "program": "our DFT code", "energy_above_hull_meV_per_atom": 42, "magnetic_order": "none"}, "notes_on_the_results": {"notes": ["Aligned by the mean electrostatic potential, HSE06's valence-band top lies 0.33 eV below r²SCAN's, and its conduction-band bottom 0.20 eV above r²SCAN's, whose gap is 2.05 eV with the supercell's settings. These values leave out spin–orbit coupling, which narrows the ground state's gap by 0.10 eV. Unless it is said below, a deep level stays put while those edges move, so its depth changes by that edge's shift.", "The level (0/−2) takes more than one electron at once (negative U), and there the charge −1 lies 0.24 eV higher with its hole self-trapped (and its self-interaction taken out).", "At a charge of −2, it has 3 Zn at 2.23 Å, and 3 S atoms have moved 0.7 Å away from it. At a charge of 0, it has 1 S at 2.10 Å, 1 Zn at 2.23 Å and 1 Te at 2.89 Å, and one S atom has moved 0.9 Å away from it. At a charge of +2, it has 1 Zn at 2.30 Å and 2 Te at 2.43 Å, and one Zn atom has moved 1.0 Å away from it.", "These energies put the crystal 42 meV per atom above its competing phases of other formulas, so it is taken as level with them, which narrows the chemical potentials' range or fixes them. From its element at 0 K, whatever else that would form, it costs 0.83 eV less.", "The following capture's numbers are only for information, and aren't settled, since one of its two states is never stable. At a charge of −1 the defect can capture an electron from the conduction-band bottom, which frees 0.73 eV. The atoms then move, by 9.4 amu^½ Å in mass-weighted distance, and give 0.85 eV to phonons, which is more than that, so it gives off no light. Of that relaxation, 0.05 eV is the correction for the cell's size, mostly for the ions' polarisation beyond it. The motion and its forces are only those within the cell. By the forces that set off that motion, the phonons' mean energy is 30 meV, and so the Huang–Rhys factor is 29. The two states' parabolas cross 0.00 eV up, which is the classical barrier to capture without light. Any error in HSE06's gap passes into these energies. This capture is at the level (−1/−2), 1.85 eV above the valence-band top and 0.73 eV below the conduction-band bottom. That isn't among the levels above, since the state at a charge of −1 misses being stable by 0.24 eV where it comes nearest. In that state the hole traps itself. It is shared by two S, which close from 2.94 to 2.59 Å and hold 30% and 28% of its orbital.", "These further numbers aren't settled. A state at a charge of +1 isn't counted, since this method can't put a further, loosely held hole on the same footing as the trapped first one. If it is counted, then by r²SCAN's own states, at +2, +1, 0, −1 and −2, without the trapped one, (+2/+1) lies 0.08 eV above the valence-band top, and (+1/0) lies 0.47 eV above the valence-band top. With the Fermi level at (+2/0), the uncounted state at a charge of +1 lies 0.20 eV below the two that cross there. That leaves the list of stable charges and the level (+2/0) unsettled.", "The charge +1 came out stable among r²SCAN's own states, so the level that skips it may be false.", "These numbers aren't settled, and are only for information. The charges that came out stable are +2, 0 and −2. Counted from the valence-band top, the runs put the level (+2/0) at 0.28 eV.", "With the Fermi level at the valence-band top, the formation energy is 5.16 eV at a charge of −1. By these runs that charge is never stable."], "on_the_method": {"known_error": "This sort of defect wasn't checked systematically, but donors' levels deeper than 0.1 eV were 0.4 eV from measured ones on average, and anion vacancies' 0.6 eV; formation energies were 0.5 eV off for Schottky and Frenkel pairs, nearly all in halides, and a like calculation of neutral oxygen vacancies was 0.8 eV off."}}, "run_times": {"this_property": ["Our DFT code, r²SCAN single point (12 atoms, 36 k-points): 11 s on 4 vCPUs (Intel Xeon 6975P-C).", "Our DFT code, HSE06 single point (12 atoms, 36 k-points): 83 s on 16 vCPUs (Intel Xeon).", "Our DFT code, r²SCAN single point with band energies (12 atoms, 80 k-points, bands at 4 k-points): 13 s on 4 vCPUs (Intel Xeon 6975P-C).", "Our DFT code, r²SCAN DFPT Γ-point phonons, permittivity and Born charges with their ground state (12 atoms, 4×4×4 k-mesh, further k-points of its own for the field's response): 1.8 min on 16 vCPUs (AMD EPYC).", "pydefect, finite-size charge corrections, 22 runs: 1 to 3 s each on 4 vCPUs (AMD EPYC), summing to 45 s.", "Its runs, timed or not, include those on the perfect crystal, and any on an element, but not those behind its hull of competing phases."]}}